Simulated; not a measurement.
{"material": "amorphous SiO₂/largely crystalline HfO₂ with an oxide layer of 75% Sc and 25% Be", "family": "dipole layers between amorphous silica and largely crystalline hafnia", "design": {"dopant": "Be", "codopant": "Sc", "share": 75}, "added_cations_1e14_per_cm2": {"Be": 1.81, "Sc": 5.44}, "method": "Learned potentials made this structure. NEP89 quenched the two films, and PET-MAD relaxed them, and then, with every mass set to 25 u, melted the middle of the stack at 5000 K, held it at 3200 K for 4.5 ps, cooled it to 1400 K in 9 ps and then to 100 K, and relaxed it. r²SCAN at 500 eV (PAW, Γ point, dipole correction) then relaxed it for up to 12 steps, towards 0.12 eV/Å. Atoms tagged 0 stayed where the potentials put them, and those tagged 2 moved as one body. The undoped stacks' and crystalline oxides' values were calculated beforehand in the DFT code, with the same PAW files. A threshold shift is the vacuum step of a blank, which is the same stack with a layer of HfO₂, less this stack's.", "check_against_measurements": "This method missed its check: for six elements, differences between mean shifts were 0.32 V off, where 0.25 was allowed and predicting no change gives 0.44. That supports a large change's direction, and not its size. The other quantities are unchecked. No measured shift was compared for Be. Measured with Sc alone, in other stacks: −0.05 V for a whole film of its oxide, with fixed charge taken out (Adachi et al., ECS Transactions 11(4), 157, 2007).", "limits": "There is no silicon channel, gate metal or fixed charge, and the layer was put at the interface by hand. The potentials have no explicit long-range electrostatics. PET-MAD's energies favour large dipoles more than r²SCAN's do, so it probably exaggerates differences between layers. The slab's free faces can set its gap. The melt's height is fixed by an assumed volume for each oxide, which the added thickness mostly repeats.", "note": "This is one small glass. Its step scatters from glass to glass by 0.6 to 1.2 V, depending on the layer, so only the mean of many is a prediction. A state's shares are as the DFT code divides it among the atoms, and another division would give other shares.", "zero_of_the_shifts": "The blank only adds HfO₂ to HfO₂, which should shift nothing, yet its vacuum step lies 0.26 ± 0.05 V from that of the stack with no layer, for an unknown cause. So the zero of these shifts is unsure by about that much, and those from the blank were mostly more negative than the measured ones. This layer's mean shift is negative from the blank and positive from the stack with no layer, so the calculation doesn't show which way it moves a threshold.", "threshold_shift_of_all_cells_V": {"mean": -0.103, "standard_error": 0.061, "cells": 128, "mean_from_the_stack_with_no_layer": 0.162}, "r2SCAN": {"vacuum_step_hafnia_less_silica_eV": -1.51, "slab_gap_eV": 4.377, "highest_filled_state_shares": {"O": 0.94, "Si": 0.01, "Hf": 0.03, "Sc": 0.03, "Be": 0.0}, "lowest_empty_state_shares": {"O": 0.38, "Si": 0.0, "Hf": 0.58, "Sc": 0.03, "Be": 0.0}, "threshold_shift_V": -0.112, "largest_force_left_eV_per_angstrom": 0.078, "dopants": {"Be": {"effective_coordination_number": 3.46, "oxygen_bond_angstrom": 1.602, "share_of_its_oxygens_on_Si": 0.6, "share_of_its_oxygens_on_Hf": 0.4}, "Sc": {"effective_coordination_number": 4.75, "oxygen_bond_angstrom": 2.079, "share_of_its_oxygens_on_Si": 0.38, "share_of_its_oxygens_on_Hf": 0.69}}, "Si_O_Si_bridges": 41, "oxygens_on_one_Si": 14, "O_O_bonds": 0}, "structure_from_the_learned_potentials": {"cell_angstrom": [10.5, 10.5, 28.0], "elements": "O Si O Si O O O Si Si Si Si O O O O O O O Si O O O O O O O O Si Si O O O Si Si Si Si O O O O O Si O Si Si O O Si O O O Si Si Si O O Si O O O O O O O O O O Si Si O O Si O O O O Hf O Hf O Hf O O O O O O O Hf O O O O Hf O Hf Hf Hf Hf Hf O O O O O O O O Hf Hf O O O O O O O O Hf Hf O O Hf O Hf O O Hf O Hf O Hf O O Hf O Hf O Hf Hf O Hf O O O O O O Sc Be O Sc O Sc O Be O O O Sc O Sc Sc", "tags": "1110001101110111100011001101110100101100111100011110000000010000010000011221121111111212211212212211222212111121112221121222222221121121221211221111111111111111111", "positions_angstrom": [[7.884, 6.228, 12.368], [9.155, 10.138, 15.86], [6.643, 2.498, 9.735], [8.991, 2.382, 6.215], [5.299, 9.043, 7.114], [9.316, 6.219, 5.129], [1.036, 8.458, 12.089], [6.364, 0.692, 13.537], [4.609, 7.704, 7.697], [2.946, 2.125, 11.797], [6.037, 2.551, 11.237], [2.004, 9.535, 9.753], [9.418, 9.768, 7.476], [7.835, 1.316, 14.012], [7.218, 5.465, 9.809], [3.234, 7.507, 11.201], [4.09, 5.331, 9.544], [3.86, 3.095, 8.002], [1.38, 1.75, 6.574], [6.755, 5.609, 5.122], [9.842, 2.559, 13.666], [4.817, 7.766, 9.28], [10.026, 8.776, 5.128], [5.055, 3.831, 5.863], [6.639, 3.92, 11.891], [8.553, 0.664, 9.946], [8.08, 2.36, 7.569], [4.382, 6.691, 10.409], [0.702, 5.426, 10.136], [0.366, 5.374, 11.735], [10.437, 7.407, 7.327], [6.432, 1.184, 11.977], [5.292, 5.45, 5.795], [2.692, 6.386, 6.146], [2.462, 0.524, 9.199], [8.342, 5.941, 8.755], [5.464, 6.302, 11.527], [9.755, 5.429, 9.388], [0.071, 2.704, 6.487], [8.96, 0.892, 5.51], [1.768, 4.353, 9.499], [1.847, 8.193, 10.675], [2.254, 3.458, 12.335], [9.209, 9.983, 10.923], [9.948, 10.167, 5.978], [8.339, 5.241, 7.314], [8.464, 3.611, 5.296], [7.575, 1.463, 8.894], [8.538, 8.824, 11.866], [1.21, 6.968, 9.818], [2.341, 1.457, 10.483], [4.161, 2.634, 6.48], [5.199, 0.071, 7.629], [8.218, 5.172, 5.695], [0.951, 0.298, 5.976], [2.693, 2.35, 5.808], [10.4, 7.28, 5.696], [2.547, 5.174, 7.239], [3.906, 0.121, 8.607], [9.986, 9.005, 9.8], [8.208, 7.57, 8.596], [5.4, 6.366, 7.162], [3.919, 6.022, 5.112], [6.625, 0.3, 8.337], [1.715, 1.569, 8.137], [10.074, 0.377, 12.027], [4.995, 1.237, 6.503], [9.597, 8.398, 8.326], [3.162, 4.442, 8.567], [3.12, 7.67, 7.04], [1.366, 6.71, 5.294], [6.858, 5.462, 11.402], [2.712, 4.848, 17.605], [1.902, 9.786, 22.884], [1.903, 6.288, 22.888], [8.299, 9.941, 18.911], [4.302, 4.363, 18.761], [1.9, 2.785, 22.884], [6.832, 9.731, 17.552], [2.118, 10.009, 15.192], [4.355, 1.113, 18.691], [3.038, 9.996, 18.797], [3.132, 1.19, 16.956], [5.077, 6.323, 19.074], [5.902, 1.039, 17.328], [4.307, 4.538, 20.875], [8.026, 5.16, 17.633], [9.556, 4.544, 20.874], [3.052, 8.037, 22.46], [8.325, 2.702, 18.633], [0.335, 9.763, 19.213], [9.56, 8.036, 20.875], [9.294, 7.353, 14.207], [3.049, 1.036, 22.457], [6.827, 1.039, 21.071], [9.052, 5.722, 15.597], [0.466, 9.786, 21.355], [5.717, 6.288, 21.359], [4.059, 8.239, 18.744], [9.532, 8.172, 18.617], [9.553, 1.042, 20.872], [1.582, 4.538, 21.07], [9.593, 9.79, 22.823], [9.591, 2.79, 22.824], [0.158, 4.331, 17.158], [9.594, 6.288, 22.83], [5.168, 1.39, 14.374], [9.931, 6.919, 16.924], [1.707, 9.98, 17.212], [9.479, 4.383, 18.786], [6.831, 4.539, 21.069], [8.522, 0.856, 16.778], [0.317, 2.814, 19.243], [2.329, 7.886, 17.63], [4.303, 1.037, 20.874], [7.154, 6.287, 22.887], [4.344, 9.789, 22.832], [9.945, 10.476, 14.487], [0.912, 3.737, 13.741], [8.298, 1.038, 22.456], [5.493, 9.76, 19.226], [4.344, 6.285, 22.828], [8.303, 8.037, 22.459], [1.586, 8.037, 21.068], [3.049, 4.535, 22.458], [7.15, 2.79, 22.886], [6.834, 8.036, 21.07], [5.713, 2.789, 21.358], [7.152, 9.786, 22.885], [9.572, 1.034, 18.682], [5.301, 8.226, 17.15], [5.714, 9.787, 21.359], [8.123, 3.71, 15.487], [7.621, 7.713, 18.198], [0.464, 2.788, 21.355], [0.136, 6.292, 19.215], [8.301, 4.538, 22.458], [1.578, 1.037, 21.068], [1.705, 2.912, 17.39], [0.466, 6.289, 21.359], [5.557, 2.795, 19.247], [6.405, 6.379, 17.262], [4.309, 8.043, 20.877], [4.34, 2.787, 22.827], [5.549, 4.45, 17.166], [6.29, 9.595, 13.583], [4.433, 2.582, 11.364], [0.6, 1.208, 17.327], [3.308, 1.236, 14.932], [8.471, 2.695, 14.435], [10.203, 9.348, 16.85], [1.238, 6.189, 17.402], [7.812, 9.214, 15.739], [9.766, 7.082, 12.346], [2.61, 0.979, 12.966], [9.355, 1.018, 13.359], [7.096, 6.532, 15.398], [1.988, 2.906, 15.267], [0.286, 5.316, 14.652], [7.406, 8.023, 13.891], [3.049, 2.721, 18.916], [7.02, 2.932, 17.114], [1.126, 10.055, 13.346]]}, "structure_after_r2SCAN": {"cell_angstrom": [10.5, 10.5, 28.0], "elements": "O Si O Si O O O Si Si Si Si O O O O O O O Si O O O O O O O O Si Si O O O Si Si Si Si O O O O O Si O Si Si O O Si O O O Si Si Si O O Si O O O O O O O O O O Si Si O O Si O O O O Hf O Hf O Hf O O O O O O O Hf O O O O Hf O Hf Hf Hf Hf Hf O O O O O O O O Hf Hf O O O O O O O O Hf Hf O O Hf O Hf O O Hf O Hf O Hf O O Hf O Hf O Hf Hf O Hf O O O O O O Sc Be O Sc O Sc O Be O O O Sc O Sc Sc", "tags": "1110001101110111100011001101110100101100111100011110000000010000010000011221121111111212211212212211222212111121112221121222222221121121221211221111111111111111111", "positions_angstrom": [[8.046, 6.311, 12.201], [9.499, 10.49, 15.672], [6.753, 2.589, 9.658], [8.991, 2.382, 6.215], [5.299, 9.043, 7.114], [9.316, 6.219, 5.129], [1.129, 8.556, 12.049], [6.549, 0.985, 13.478], [4.609, 7.704, 7.697], [3.098, 2.245, 11.641], [6.157, 2.643, 11.146], [2.011, 9.55, 9.718], [9.418, 9.768, 7.476], [8.062, 1.58, 13.848], [7.183, 5.47, 9.755], [3.274, 7.507, 11.188], [4.08, 5.339, 9.55], [3.86, 3.095, 8.002], [1.38, 1.75, 6.574], [6.755, 5.609, 5.122], [10.03, 2.86, 13.399], [4.842, 7.766, 9.275], [10.026, 8.776, 5.128], [5.055, 3.831, 5.863], [6.731, 3.985, 11.872], [8.621, 0.706, 9.863], [8.08, 2.36, 7.569], [4.428, 6.688, 10.406], [0.729, 5.438, 10.101], [0.475, 5.382, 11.715], [10.437, 7.407, 7.327], [6.572, 1.279, 11.872], [5.292, 5.45, 5.795], [2.692, 6.386, 6.146], [2.47, 0.539, 9.182], [8.342, 5.941, 8.755], [5.524, 6.335, 11.522], [9.749, 5.464, 9.431], [0.071, 2.704, 6.487], [8.96, 0.892, 5.51], [1.752, 4.347, 9.459], [1.911, 8.218, 10.65], [2.487, 3.614, 12.164], [9.29, 10.099, 10.875], [9.948, 10.167, 5.978], [8.339, 5.241, 7.314], [8.464, 3.611, 5.296], [7.593, 1.47, 8.858], [8.57, 9.043, 11.896], [1.226, 6.991, 9.823], [2.371, 1.511, 10.432], [4.161, 2.634, 6.48], [5.199, 0.071, 7.629], [8.218, 5.172, 5.695], [0.951, 0.298, 5.976], [2.693, 2.35, 5.808], [10.4, 7.28, 5.696], [2.547, 5.174, 7.239], [3.906, 0.121, 8.607], [9.983, 8.977, 9.818], [8.208, 7.57, 8.596], [5.4, 6.366, 7.162], [3.919, 6.022, 5.112], [6.625, 0.3, 8.337], [1.715, 1.569, 8.137], [10.235, 0.52, 11.864], [4.995, 1.237, 6.503], [9.597, 8.398, 8.326], [3.162, 4.442, 8.567], [3.12, 7.67, 7.04], [1.366, 6.71, 5.294], [6.935, 5.522, 11.368], [2.996, 5.268, 17.336], [2.282, 10.242, 22.623], [2.283, 6.745, 22.627], [8.657, 10.352, 18.703], [4.593, 4.809, 18.501], [2.28, 3.242, 22.623], [7.187, 10.168, 17.335], [2.383, 10.316, 15.033], [4.698, 1.552, 18.433], [3.404, 10.426, 18.596], [3.44, 1.574, 16.731], [5.399, 6.764, 18.833], [6.255, 1.482, 17.094], [4.687, 4.995, 20.614], [8.301, 5.53, 17.418], [9.936, 5.0, 20.612], [3.433, 8.493, 22.199], [8.681, 3.125, 18.394], [0.704, 10.195, 18.958], [9.94, 8.492, 20.614], [9.5, 7.615, 14.007], [3.429, 1.493, 22.196], [7.208, 1.495, 20.81], [9.324, 6.031, 15.399], [0.847, 10.243, 21.094], [6.098, 6.744, 21.098], [4.409, 8.673, 18.498], [9.873, 8.568, 18.38], [9.933, 1.499, 20.611], [1.962, 4.995, 20.809], [9.973, 10.247, 22.562], [9.971, 3.247, 22.563], [0.445, 4.743, 16.892], [9.975, 6.744, 22.569], [5.402, 1.85, 14.216], [10.203, 7.283, 16.688], [2.032, 10.387, 17.056], [9.826, 4.815, 18.538], [7.212, 4.996, 20.808], [8.857, 1.2, 16.573], [0.676, 3.269, 18.986], [2.664, 8.295, 17.432], [4.683, 1.494, 20.613], [7.534, 6.744, 22.626], [4.724, 10.245, 22.571], [10.267, 10.86, 14.312], [1.068, 4.082, 13.446], [8.679, 1.495, 22.195], [5.856, 10.206, 18.978], [4.724, 6.742, 22.567], [8.683, 8.494, 22.197], [1.967, 8.494, 20.807], [3.429, 4.992, 22.197], [7.531, 3.246, 22.624], [7.214, 8.493, 20.809], [6.094, 3.246, 21.097], [7.533, 10.243, 22.624], [9.903, 1.466, 18.448], [5.646, 8.668, 16.913], [6.095, 10.243, 21.098], [8.386, 4.038, 15.263], [7.96, 8.121, 17.999], [0.844, 3.245, 21.094], [0.501, 6.725, 18.953], [8.681, 4.995, 22.197], [1.958, 1.494, 20.807], [2.008, 3.333, 17.109], [0.846, 6.745, 21.098], [5.908, 3.268, 18.972], [6.717, 6.813, 17.057], [4.689, 8.5, 20.616], [4.721, 3.244, 22.566], [5.819, 4.906, 16.913], [6.363, 9.91, 13.676], [4.557, 2.635, 11.111], [0.911, 1.616, 17.092], [3.527, 1.602, 14.724], [8.688, 2.984, 14.224], [10.557, 9.7, 16.636], [1.556, 6.623, 17.06], [8.174, 9.556, 15.542], [9.862, 7.234, 12.184], [2.846, 1.123, 12.824], [9.597, 1.299, 13.155], [7.356, 6.88, 15.196], [2.199, 3.239, 15.011], [0.571, 5.653, 14.461], [7.613, 8.408, 13.785], [3.391, 3.147, 18.635], [7.288, 3.404, 16.947], [1.379, 10.232, 13.237]]}, "run_times": ["melt and quench of 2 cells with the learned potential PET-MAD, 64 runs (163 atoms): 2,626 to 5,977 s each on 4 vCPUs (AMD EPYC, Intel Xeon).", "r²SCAN relaxation, 128 runs (163 atoms): 97 to 1,027 s each on 16 vCPUs (AMD EPYC, Intel Xeon).", "HSE06 single point, 4 runs (163 atoms): 608 to 987 s each on 16 vCPUs (AMD EPYC, Intel Xeon)."]}